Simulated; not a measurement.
{"formula": "BaPd(IO3)4", "space_group": "P1", "property": "relaxed structure and ground state", "method": {"name": "r²SCANh", "program": "dft", "in_general": "The crystal is relaxed with density functional theory in a plane-wave PAW code, using r²SCANh, a hybrid of r²SCAN with a tenth of exact exchange, with spin. DFT starts from a learned potential's guess (PET-MAD or PET-OMat) where that lies near the starting structure, and from the starting structure too where the guess goes far. A few collinear magnetic orders are tried wherever a moment survives, and the relaxation keeps the starting symmetry unless such an order lowers it. All this is at 0 K, for perfectly ordered crystals, without zero-point energy, spin–orbit coupling, a Hubbard U or long-range dispersion forces. Here r²SCAN relaxes each crystal first and searches its magnetic orders. r²SCANh then relaxes it again on a coarser k-mesh, and its energy is corrected to the usual mesh by the change that r²SCAN shows between the two. That leaves an error of about 2 meV per atom in an insulator, and up to 20 in a metal. Where both functionals give a crystal no moments and a gap of over 0.15 eV, and r²SCAN shows that the coarser mesh displaces its structure, that is corrected in the same way."}, "structure": {"cell": {"a": 5.826, "b": 7.358, "c": 8.1, "alpha": 105.32, "beta": 94.38, "gamma": 112.62}, "sites": [["Ba", "1a", -0.0002, 0.0002, 0.0013], ["Pd", "1a", 0.2201, 0.9976, 0.4748], ["I", "1a", 0.3008, 0.6929, 0.6908], ["I", "1a", 0.3072, 0.643, 0.1747], ["I", "1a", 0.6107, 0.3439, 0.8485], ["I", "1a", 0.6816, 0.3086, 0.3432], ["O", "1a", 0.034, 0.3964, 0.0951], ["O", "1a", 0.0827, 0.7809, 0.5931], ["O", "1a", 0.1133, 0.7897, 0.236], ["O", "1a", 0.1699, 0.6977, 0.8864], ["O", "1a", 0.2947, 0.211, 0.7064], ["O", "1a", 0.3413, 0.2123, 0.3524], ["O", "1a", 0.4221, 0.6427, 0.3862], ["O", "1a", 0.4829, 0.3097, 0.0409], ["O", "1a", 0.5754, 0.9383, 0.7744], ["O", "1a", 0.6303, 0.6008, 0.8786], ["O", "1a", 0.6893, 0.0662, 0.2302], ["O", "1a", 0.8098, 0.3406, 0.5636]], "relaxed_in": "r²SCANh", "starting_structure": "a measured one from the Crystallography Open Database", "before_relaxation": {"space_group": "P1", "cell": {"a": 5.753, "b": 7.33, "c": 8.119, "alpha": 105.49, "beta": 94.39, "gamma": 112.42}, "sites": [["Ba", "1a", 0, 0, 0], ["Pd", "1a", 0.2128, 0.9973, 0.4757], ["I", "1a", 0.2985, 0.6913, 0.6889], ["I", "1a", 0.3077, 0.6441, 0.1756], ["I", "1a", 0.6072, 0.3428, 0.8489], ["I", "1a", 0.6821, 0.307, 0.3455], ["O", "1a", 0.0314, 0.3975, 0.0949], ["O", "1a", 0.0744, 0.7745, 0.5884], ["O", "1a", 0.1074, 0.7906, 0.2329], ["O", "1a", 0.1694, 0.6942, 0.8845], ["O", "1a", 0.2884, 0.212, 0.7066], ["O", "1a", 0.3424, 0.2166, 0.3568], ["O", "1a", 0.4244, 0.6466, 0.3865], ["O", "1a", 0.4844, 0.3097, 0.0453], ["O", "1a", 0.5784, 0.938, 0.7711], ["O", "1a", 0.6264, 0.6029, 0.8772], ["O", "1a", 0.6944, 0.0628, 0.227], ["O", "1a", 0.8134, 0.3406, 0.5641]]}}, "values": {"volume_Å3_per_atom": 16.83, "density_g_per_cm3": 5.17, "formation_energy_eV_per_atom": -0.698, "band_gap_eV": 3.39, "least_direct_gap_eV": 3.45, "magnetic_order": "none"}, "measured": ["Measured at an unlisted temperature: a = 5.753 Å, b = 7.330 Å, c = 8.119 Å, α = 105.49°, β = 94.39° and γ = 112.42° (Sun et al., Inorganic Chemistry, 2010; COD 4316840). The relaxed volume is 1.4% larger. In the measured cell, the relaxed fractional coordinates put every atom within 0.06 Å of its measured place."], "notes_on_the_results": {"notes": ["Relaxed BaPd(IO₃)₄: space group P1, 18 atoms in the primitive cell, 16.83 Å³ per atom, 5.17 g/cm³", "Neighbours: Ba has 10 O (8 at 2.73 to 2.98 and 2 at 3.41 to 3.43 Å) [2 more O at 4.06 to 4.09 Å]. Pd has 4 O (1 at 1.99, 1 at 2.00 and 2 at 2.01 Å) [PdO₄ square, angles 85 to 94°]. I1, I2, I3 and I4 have 3 O at 1.79 to 1.85 Å [IO₃ trigonal pyramid]. O1, O4, O8, O9, O10 and O11 have 1 I at 1.80 to 1.81 Å and 1 Ba at 2.73 to 2.79 Å. O2 and O5 have 1 I at 1.84 to 1.85 Å, 1 Pd at 1.99 to 2.01 Å (I–O–Pd 119 to 122°) and 1 Ba at 3.41 to 3.43 Å. O3 and O6 have 1 I at 1.85 Å, 1 Pd at 2.00 to 2.01 Å (I–O–Pd 115 to 117°) and 1 Ba at 2.93 to 2.98 Å. O7 and O12 have 1 I at 1.79 to 1.80 Å. The shortest Ba–Pd distance is 3.96 Å.", "Formation energy: −0.698 eV per atom, from bcc Ba (space group Im-3m), fcc Pd (space group Fm-3m, ferromagnetic in the lowest state that our search found in r²SCANh, unlike the real metal), solid I₂ (space group Cmce) and O₂ molecules.", "Magnetism: no moments.", "r²SCAN had relaxed the crystal to 16.90 Å³ per atom.", "Band gap (r²SCANh): 3.39 eV, indirect, from the zone-boundary point k = (0, 0, 0.5) to the zone-boundary point k = (0.5, 0, −0.5). The least direct gap is 3.45 eV, at the zone-boundary point k = (0.5, 0, −0.5). On this structure r²SCAN's gap is 2.37 eV, and its least direct gap is 2.44 eV. Here k is in the reciprocal axes of the conventional cell."]}, "run_times": {"this_calculation": ["r²SCAN single point, 3 runs (18 atoms): from 10 s (36 k-points, spin-polarised) to 17 s (140 k-points) on 16 vCPUs (AMD EPYC), summing to 43 s.", "r²SCAN single point (18 atoms, 24 k-points): 19 s on 4 vCPUs (Intel Xeon).", "r²SCAN relaxation (18 atoms, 36 k-points, 8 steps): 14 s on 16 vCPUs (AMD EPYC).", "r²SCANh relaxation (18 atoms, 24 k-points, 8 steps): 2.2 min on 16 vCPUs (Intel Xeon).", "r²SCAN single point with band energies, 3 runs (18 atoms, 36 k-points): from 17 s (bands at 30 k-points) to 22 s (bands at 155 k-points) on 16 vCPUs, summing to 60 s.", "r²SCANh single point with band energies (18 atoms, 36 k-points, bands at 3 k-points): 40 s on 16 vCPUs (AMD EPYC).", "Together these used 78 vCPU-minutes."]}}